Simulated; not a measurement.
{"formula": "Mg3CdS4", "space_group": "P-43m", "property": "phonon spectrum", "method": {"name": "harmonic phonons by finite displacements in r²SCAN", "program": "The DFT code for the forces and phonopy 4.13 for the interpolation, with our own scripts for the force constants and sums", "known_error": "In our tests of r²SCAN on insulators without moments, the highest optical frequency at Γ, without any longitudinal shift, was typically 1.3% from the measured one (91 crystals) and the entropy at 298 K 1.2% (62), with nine in ten within about 6 and 4%, but one soft polar mode was 30% too low."}, "notes": ["The force constants are from frozen waves at 5 distinct wavevectors, on a superlattice that is at least 16 Å across.", "The LO–TO splitting is from Born charges and ε∞ found by perturbation theory with r²SCAN.", "The optical frequencies at Γ are without the shift of the longitudinal modes.", "The sums over the modes are given whether or not the crystal survives to each temperature, and leave out anharmonicity and thermal expansion.", "An instability between the calculated wavevectors could be missed, as could a weak one to a uniform strain.", "The Debye temperature is that of a Debye spectrum with the same mean frequency, and can lie far from the usual one, which rests on the sound waves.", "The dispersion's lines are in the reciprocal axes of the conventional cell, and run from Γ up to the wave that doubles the primitive cell. A point with * is interpolated, which is least sure for the lowest branches, and can make a real mode imaginary. At ζ = 0 the longitudinal modes have their shift for that direction.", "The remaining notes are on the crystal's structure and ground state.", "The gap in r²SCAN is typically 20 to 30% too narrow, by our tests."], "structure": {"cell": {"a": 5.714}, "sites": [["Mg", "3c", 0, 0.5, 0.5], ["Cd", "1a", 0, 0, 0], ["S", "4e", 0.2567, 0.2567, 0.2567]], "relaxed_in": "r²SCAN", "starting_structure": "a calculated one, made by putting other elements into a structure from the Materials Project or the Crystallography Open Database and relaxing it with the learned potential PET-OMat"}, "values": {"has_imaginary_modes": false, "highest_frequency_cm-1": 412, "optical_frequencies_at_gamma_cm-1": [83, 83, 83, 129, 129, 129, 247, 247, 247, 288, 288, 292, 327, 327, 327, 332, 332, 332, 340, 340, 340], "highest_longitudinal_frequency_at_gamma_cm-1": 412, "frequencies_at_zone_boundary_cm-1": {"R": [53, 53, 53, 82, 82, 86, 86, 86, 222, 222, 222, 281, 287, 287, 287, 330, 330, 330, 331, 331, 331, 340, 340, 348], "M": [60, 60, 81, 91, 91, 141, 141, 151, 198, 198, 208, 229, 264, 264, 293, 328, 331, 331, 334, 339, 347, 351, 351, 364], "X": [61, 61, 82, 95, 95, 146, 146, 150, 161, 175, 240, 240, 271, 273, 295, 313, 313, 331, 331, 336, 338, 338, 377, 399]}, "dispersion_cm-1": {"(ζ, 0, 0)": {"ζ = 0": [0, 0, 0, 83, 83, 84, 129, 129, 129, 247, 247, 256, 288, 288, 292, 327, 327, 327, 332, 332, 336, 340, 340, 412], "ζ = 1/8*": [20, 20, 38, 86, 86, 88, 131, 131, 132, 246, 246, 250, 282, 285, 293, 325, 325, 329, 331, 331, 340, 340, 344, 410], "ζ = 1/4*": [39, 39, 66, 91, 91, 103, 137, 137, 139, 230, 244, 244, 276, 279, 294, 320, 320, 331, 331, 332, 339, 339, 359, 406], "ζ = 3/8*": [54, 54, 79, 94, 94, 134, 143, 143, 147, 201, 242, 242, 273, 274, 295, 315, 315, 331, 331, 335, 338, 338, 371, 402], "ζ = 1/2": [61, 61, 82, 95, 95, 146, 146, 150, 161, 175, 240, 240, 271, 273, 295, 313, 313, 331, 331, 336, 338, 338, 377, 399]}, "(ζ, ζ, 0)": {"ζ = 0": [0, 0, 0, 83, 83, 84, 129, 129, 129, 247, 247, 256, 288, 288, 292, 327, 327, 327, 332, 332, 336, 340, 340, 412], "ζ = 1/8*": [18, 35, 54, 85, 89, 94, 129, 133, 139, 240, 245, 250, 276, 282, 293, 324, 327, 328, 332, 336, 339, 341, 345, 407], "ζ = 1/4*": [37, 62, 75, 88, 105, 126, 128, 138, 158, 218, 232, 242, 266, 276, 293, 318, 327, 332, 334, 337, 339, 349, 352, 394], "ζ = 3/8*": [53, 68, 77, 90, 108, 127, 140, 154, 177, 201, 217, 235, 264, 270, 293, 322, 327, 332, 337, 338, 339, 351, 354, 375], "ζ = 1/2": [60, 60, 81, 91, 91, 141, 141, 151, 198, 198, 208, 229, 264, 264, 293, 328, 331, 331, 334, 339, 347, 351, 351, 364]}, "(ζ, ζ, ζ)": {"ζ = 0": [0, 0, 0, 83, 83, 84, 129, 129, 129, 247, 247, 256, 288, 288, 292, 327, 327, 327, 332, 332, 336, 340, 340, 412], "ζ = 1/8*": [26, 26, 67, 86, 86, 106, 125, 140, 140, 239, 239, 251, 275, 275, 293, 327, 327, 327, 336, 336, 336, 344, 344, 405], "ζ = 1/4": [49, 49, 82, 87, 87, 113, 147, 147, 168, 218, 218, 245, 271, 271, 293, 328, 329, 329, 335, 335, 337, 347, 347, 387], "ζ = 3/8*": [55, 55, 69, 85, 85, 95, 111, 111, 212, 219, 219, 256, 279, 279, 288, 329, 330, 330, 333, 333, 338, 342, 342, 362], "ζ = 1/2": [53, 53, 53, 82, 82, 86, 86, 86, 222, 222, 222, 281, 287, 287, 287, 330, 330, 330, 331, 331, 331, 340, 340, 348]}}, "density_of_states": {"bin_width_cm-1": 25, "percent_of_modes": [0, 2, 8, 10, 5, 7, 3, 2, 5, 6, 7, 6, 4, 26, 5, 2, 1]}, "mean_frequency_cm-1": 230, "mean_frequency_by_element_cm-1": {"Mg": 259, "Cd": 100, "S": 241}, "debye_temperature_of_the_mean_frequency_K": 441, "widest_gap_cm-1": 18, "branch_groups": [{"branches": 15, "range_cm-1": [0, 295], "kinetic_energy_percent": {"S": 55, "Mg": 26, "Cd": 20}}, {"branches": 9, "range_cm-1": [313, 412], "kinetic_energy_percent": {"Mg": 57, "S": 42}}], "zero_point_energy_meV_per_atom": 42.8, "vibrational_free_energy_meV_per_atom": {"50 K": 42, "100 K": 39, "200 K": 25, "298 K": 0, "600 K": -115, "1000 K": -326}, "vibrational_entropy_J_per_K_mol_atoms": {"50 K": 2.9, "100 K": 8.5, "200 K": 19.5, "298 K": 27.8, "600 K": 44.2, "1000 K": 56.7}, "isochoric_heat_capacity_J_per_K_mol_atoms": {"50 K": 5.2, "100 K": 11.7, "200 K": 19.4, "298 K": 22.1, "600 K": 24.2, "1000 K": 24.7}, "isochoric_specific_heat_at_298_K_J_per_g_K": 0.565, "mean_on_site_force_constant_N_per_m": {"Mg": 111, "Cd": 100, "S": 127}, "rms_displacement_along_one_axis_at_298_K_Å": {"Mg": 0.116, "Cd": 0.124, "S": 0.11}, "rms_displacement_along_one_axis_at_0_K_Å": {"Mg": 0.06, "Cd": 0.045, "S": 0.054}}, "ground_state": {"method": "r²SCAN", "program": "dft", "energy_above_hull_meV_per_atom": 24, "magnetic_order": "none"}, "notes_on_the_results": {"notes": ["The zone's boundary is listed only where a wave doubles the cell. The softest mode there has 75% of its kinetic energy on Cd and 20% on S. Cd moves furthest."]}, "run_times": {"this_property": ["r²SCAN single point, 5 runs (8 atoms, 128 k-points): 12 to 22 s each on 4 vCPUs (AMD EPYC), summing to 92 s.", "r²SCAN single point, 16 runs: from 11 s (16 atoms, 64 k-points) to 33 s (32 atoms, 32 k-points) on 16 vCPUs (AMD EPYC), summing to 5.0 min.", "r²SCAN DFPT permittivity and Born charges with their ground state (8 atoms, 54 k-points, further k-points of its own for the field's response): 19 s on 4 vCPUs (AMD EPYC).", "phonopy, phonon spectrum and thermal properties from given force constants (8 atoms): 1 s on 4 vCPUs (Intel Xeon).", "phonopy, phonon density of states from given force constants (8 atoms): 1 s on 4 vCPUs (Intel Xeon).", "phonopy, phonon dispersion from given force constants (8 atoms): 1 s on 4 vCPUs (Intel Xeon).", "Together these used 88 vCPU-minutes."]}}